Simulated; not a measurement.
{"formula": "AgAlO2", "space_group": "R-3m", "property": "core-level binding energy in X-ray photoemission", "of": {"line": "Al 2p3/2"}, "method": {"name": "HSE06 without the valence electrons' spin–orbit coupling, with a core electron taken out of one atom in a supercell of 64 atoms, and the valence electrons relaxed (ΔSCF)", "program": "dft", "known_error": "In our tests without moments, this calculation in HSE06 missed 25 measured lines of B to Ti by 0.45 eV on average, mostly on the low side."}, "notes": ["The hole leaves the supercell charged. The DFT code adds 0.44 eV for its periodic images, with the electrons' permittivity of 5.0 to 5.5 that it gives in r²SCAN.", "Counted from the valence band's top, an energy tells as much of that top as of the atom's charge, and a spectrum that is counted from the Fermi level would lie higher.", "The energies are the calculation's own, with no measured line to set their scale. In the supercell, the DFT code's search for a lower state of the electrons was off. Satellites, vibrations and surfaces are left out.", "The remaining notes are on the crystal's structure and ground state.", "r²SCAN puts Cu's and Ag's filled d levels too high, so such a compound's gap is typically 0.8 to 1.5 eV too narrow, and can close."], "structure": {"cell": {"a": 2.88, "c": 18.39}, "sites": [["Ag", "3a", 0, 0, 0], ["Al", "3b", 0, 0, 0.5], ["O", "6c", 0, 0, 0.1148]], "relaxed_in": "r²SCAN", "starting_structure": "a calculated one from the Materials Cloud three-dimensional crystals database, as copied in the data set Massive Atomic Diversity"}, "values": {"binding_energy_from_the_valence_band_top_eV": 71.76, "counted_from": "the valence band's top"}, "ground_state": {"method": "r²SCAN", "program": "dft", "energy_above_hull_meV_per_atom": 0, "magnetic_order": "none"}, "notes_on_the_results": {"notes": ["The same calculation in plain r²SCAN gives 74.04 eV. Part of that difference is the core's own, and alike in all of the element's crystals."]}, "run_times": {"this_property": ["HSE06 single point (4 atoms, 432 k-points): 8 s on 16 vCPUs (AMD EPYC).", "r²SCAN DFPT permittivity and Born charges with their ground state (4 atoms, 400 k-points, 400-point k-mesh for the density and further k-points of its own for the field's response): 7 s on 4 vCPUs (AMD EPYC).", "pydefect, image-charge correction: 1 s on 4 vCPUs (AMD EPYC).", "HSE06 ΔSCF core-level binding energy from a ground state and a spin-polarised core-hole run (64 atoms, 3×3×3 k-mesh): 9.7 min on 32 vCPUs (AMD EPYC).", "r²SCAN single point (4 atoms, 432 k-points): 3 s on 4 vCPUs (AMD EPYC).", "r²SCAN ΔSCF core-level binding energy from a ground state and a spin-polarised core-hole run (64 atoms, 3×3×3 k-mesh): 39 s on 16 vCPUs (AMD EPYC).", "Together these used 5.4 vCPU-hours."]}}